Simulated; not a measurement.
{"formula": "Na2CeMgS4", "space_group": "P2/m", "property": "spin–orbit splittings at the band edges", "method": {"name": "r²SCAN with spin–orbit coupling", "program": "dft", "known_error": "In our tests on 11 semiconductors with no atom heavier than tellurium, r²SCAN's split-off energies were typically 5% under the measured ones (in Carrier and Wei, arXiv:cond-mat/0403409), while its gaps are usually too narrow, and its spin splittings have had only one test against measurement (Sakano et al., arXiv:1205.3005)."}, "notes": ["The bands, and so the gap, were made self-consistent with spin–orbit coupling, with no atom moved.", "The crystal has an inversion, which with time reversal keeps every level twofold, so no band's spins are split.", "Coordinates of k are in the reciprocal axes of the conventional cell.", "The remaining notes are on the crystal's structure and ground state.", "r²SCAN leaves the 4f electron of trivalent Ce at the Fermi level, which can make an insulator a metal. A partly filled 4f shell has several states in r²SCAN, and a calculation can end in one that is up to 0.1 eV per atom above the lowest.", "The gap in r²SCAN is typically 20 to 30% too narrow, by our tests."], "caution": "The crystal's structure or ground state is in some doubt; see the notes after the results.", "structure": {"cell": {"a": 6.656, "b": 3.979, "c": 6.967, "beta": 108.8}, "sites": [["Na", "1a", 0, 0, 0], ["Na", "1e", 0.5, 0.5, 0], ["Ce", "1f", 0, 0.5, 0.5], ["Mg", "1g", 0.5, 0, 0.5], ["S", "2m", 0.2481, 0, 0.7288], ["S", "2n", 0.2648, 0.5, 0.2809]], "relaxed_in": "r²SCAN", "starting_structure": "a calculated one from the Alexandria database"}, "values": {"r²SCAN_gap_without_the_coupling_eV": 1.36, "r²SCAN_gap_with_the_coupling_eV": 1.22, "valence_top_at": "near k = (0.01, 0.06, −0.03)", "conduction_bottom_at": "zone-boundary point k = (0.5, 0.5, −0.5)", "valence_spin_splitting_meV": 0, "valence_spin_splitting_coefficient_α_eV_Å": 0, "conduction_spin_splitting_meV": 0, "conduction_spin_splitting_coefficient_α_eV_Å": 0}, "ground_state": {"method": "r²SCAN", "program": "dft", "energy_above_hull_meV_per_atom": 25, "magnetic_order": "none"}, "notes_on_the_results": {"notes": ["Without the coupling, neither edge is a threefold level that lies clear of the other bands, so no split-off energy is given.", "The remaining notes are on the crystal's structure and ground state.", "Its Ce comes out tetravalent, with no moment, which is doubtful in a compound without N, O, F or Cl: in our tests Ce was trivalent in all 30 such compounds that had a gap and a measured structure, though most of their formulas ask for that. So the real crystal, if it exists, may have moments on Ce, and then a narrower gap or none, whatever the method's usual error."]}, "run_times": {"this_property": ["r²SCAN+SOC single point with band energies (8 atoms, 54 k-points, with a search for the band edges over many further k-points): 11 s on 16 vCPUs (Intel Xeon)."]}}